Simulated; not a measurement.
{"series": "cyclo[C(CH3)(SiI2)CHCHCHCH]* → cyclo[C(CH3)(SiI)CHCHCHCH]* + I*, on the clean faces of conductors", "what_changes": "the face", "about": "These values are gathered from the members' own records, and the series may have further members that aren't given here. A pair of members is compared in the methods that have both. The methods disagree on it if two put it in opposite orders, each by more than any stated margin, and it's otherwise too close to tell if one is within that margin. Signs are counted likewise. A percentage is null where the mean size is within the margin. Agreement between methods doesn't show that they're right.", "quantities": [{"quantity": "the reaction's energy, in eV", "methods_and_checks": ["Plane-wave PAW DFT. rev-vdW-DF2 made the structures and vibrations, from starts that learned potentials proposed, and r²SCAN+rVV10, optB88-vdW and RPBE are single points on those structures. optB88-vdW is close kin to rev-vdW-DF2, so their agreement shows little, and RPBE has no dispersion, so it binds large fragments too weakly. A star marks what is adsorbed. Each fragment is alone in its cell on a clean face, where a film that grows is crowded and rough. Energies are electronic, with no zero-point energy unless they say so. Against 9 binding energies of H, O and small molecules on Ru, Rh and Ir, derived from measurements, the mean absolute error was 0.33 eV (29% of the mean size) in rev-vdW-DF2, 0.49 (43%) in r²SCAN+rVV10, 0.33 (29%) in optB88-vdW and 0.29 (25%) in RPBE. In rev-vdW-DF2, all of them were too strong. RPBE's error is mostly that of NH₃ and two alkanes, which it binds too weakly or not at all. In rev-vdW-DF2, 7 differences between them of over 0.2 eV (0.61 on average) were 25% off, and 100% had the right sign. So rev-vdW-DF2 missed our pass mark (0.2 eV and 25%, with differences under 50% off and 85% right in sign). Trends between faces are barely tested. No measured case had a halogen, a precursor or a large ligand, or was on Mo or a compound."], "members": [{"member": "HfSi(210)", "rev-vdW-DF2": -0.2, "r²SCAN+rVV10": -0.32, "optB88-vdW": -0.31, "RPBE": -0.78}, {"member": "PtSi(011)", "rev-vdW-DF2": -0.16, "r²SCAN+rVV10": -0.25, "optB88-vdW": -0.08, "RPBE": -0.36}, {"member": "ScSi(010)", "note": "cyclo[C(CH3)(SiI2)CHCHCHCH]* has a pose 0.57 eV lower in rev-vdW-DF2 that counts as broken, though its Si–I distance is only 3.36 Å, so its energy depends on where a bond is taken to end.", "rev-vdW-DF2": -0.67, "r²SCAN+rVV10": -0.78, "optB88-vdW": -0.59, "RPBE": -0.26}, {"member": "ZrSi₂(021)", "rev-vdW-DF2": -1.05, "r²SCAN+rVV10": -1.24, "optB88-vdW": -0.98, "RPBE": -1.29}], "agreement": {"margin": 0.05, "all methods but RPBE": {"on_each_member's_sign": {"agree": 4, "disagree": 0}, "on_each_pair's_order": {"agree": 5, "disagree": 0, "too_close_to_tell": 1}}, "all methods": {"on_each_member's_sign": {"agree": 4, "disagree": 0}, "on_each_pair's_order": {"agree": 3, "disagree": 2, "too_close_to_tell": 1}}, "r²SCAN+rVV10 against rev-vdW-DF2": {"on_each_member's_sign": {"agree": 4, "disagree": 0}, "on_each_pair's_order": {"agree": 5, "disagree": 0, "too_close_to_tell": 1}, "mean_difference": -0.127, "mean_absolute_difference_as_percent_of_the_mean_size": 24.5, "mean_absolute_difference_in_changes_between_members_as_percent_of_their_mean_size": 9.9}, "optB88-vdW against rev-vdW-DF2": {"on_each_member's_sign": {"agree": 4, "disagree": 0}, "on_each_pair's_order": {"agree": 5, "disagree": 0, "too_close_to_tell": 1}, "mean_difference": 0.03, "mean_absolute_difference_as_percent_of_the_mean_size": 16.3, "mean_absolute_difference_in_changes_between_members_as_percent_of_their_mean_size": 18.5}, "RPBE against rev-vdW-DF2": {"on_each_member's_sign": {"agree": 4, "disagree": 0}, "on_each_pair's_order": {"agree": 3, "disagree": 2, "too_close_to_tell": 1}, "mean_difference": -0.152, "mean_absolute_difference_as_percent_of_the_mean_size": 68.8, "mean_absolute_difference_in_changes_between_members_as_percent_of_their_mean_size": 95.9}}}, {"quantity": "the barrier, as the rise from the reactants to the highest of them, the top and the products, in eV", "methods_and_checks": ["Plane-wave PAW DFT. rev-vdW-DF2 made the structures and vibrations, from starts that learned potentials proposed, and r²SCAN+rVV10, optB88-vdW and RPBE are single points on those structures. optB88-vdW is close kin to rev-vdW-DF2, so their agreement shows little, and RPBE has no dispersion, so it binds large fragments too weakly. A star marks what is adsorbed. Each fragment is alone in its cell on a clean face, where a film that grows is crowded and rough. Energies are electronic, with no zero-point energy unless they say so. Against 15 barriers of small molecules on Ru, Rh, Ir and NiAl, derived from measurements (three are those of functionals that match molecular beams, one of them RPBE), the mean absolute error was 0.41 eV (46% of the mean size) in rev-vdW-DF2, 0.50 (55%) in r²SCAN+rVV10, 0.35 (39%) in optB88-vdW and 0.16 (18%) in RPBE. On average rev-vdW-DF2 put the 7 from the gas 0.56 eV (77%) too low, the 5 splittings on the surface 0.29 eV (31%) too low and the 3 recombinations 0.28 eV (22%) too high. In rev-vdW-DF2, 29 differences between them of over 0.2 eV (0.87 on average) were 58% off, and 86% had the right sign. So rev-vdW-DF2 missed our pass mark (0.2 eV and 25%, with differences under 50% off and 85% right in sign). RPBE met it. Trends between faces are barely tested. No measured case had a halogen, a precursor or a large ligand, or was on Mo or a silicide."], "members": [{"member": "HfSi(210)", "rev-vdW-DF2": 0.1, "r²SCAN+rVV10": 0.08, "optB88-vdW": 0.0, "RPBE": 0.0}, {"member": "PtSi(011)", "note": "On a rigid slab the saddle has no imaginary mode, so its lowest one is left out of the rates.", "rev-vdW-DF2": 0.59, "r²SCAN+rVV10": 0.57, "optB88-vdW": 0.54, "RPBE": 0.37}, {"member": "ScSi(010)", "note": "Further bonds part past its top. cyclo[C(CH3)(SiI2)CHCHCHCH]* has a pose 0.57 eV lower in rev-vdW-DF2 that counts as broken, though its Si–I distance is only 3.36 Å, so its energy depends on where a bond is taken to end.", "rev-vdW-DF2": 0.16, "r²SCAN+rVV10": 0.23, "optB88-vdW": 0.15, "RPBE": 0.24}, {"member": "ZrSi₂(021)", "note": "On a rigid slab the saddle has no imaginary mode, so its lowest one is left out of the rates. ", "rev-vdW-DF2": 0.13, "r²SCAN+rVV10": 0.33, "optB88-vdW": 0.21, "RPBE": 0.03}], "agreement": {"margin": 0.05, "all methods but RPBE": {"on_each_member's_sign": {"agree": 3, "disagree": 0, "too_close_to_tell": 1}, "on_each_pair's_order": {"agree": 4, "disagree": 0, "too_close_to_tell": 2}}, "all methods": {"on_each_member's_sign": {"agree": 2, "disagree": 0, "too_close_to_tell": 2}, "on_each_pair's_order": {"agree": 4, "disagree": 1, "too_close_to_tell": 1}}, "r²SCAN+rVV10 against rev-vdW-DF2": {"on_each_member's_sign": {"agree": 4, "disagree": 0}, "on_each_pair's_order": {"agree": 4, "disagree": 0, "too_close_to_tell": 2}, "mean_difference": 0.0575, "mean_absolute_difference_as_percent_of_the_mean_size": 31.6, "mean_absolute_difference_in_changes_between_members_as_percent_of_their_mean_size": 50.0}, "optB88-vdW against rev-vdW-DF2": {"on_each_member's_sign": {"agree": 3, "disagree": 0, "too_close_to_tell": 1}, "on_each_pair's_order": {"agree": 4, "disagree": 0, "too_close_to_tell": 2}, "mean_difference": -0.02, "mean_absolute_difference_as_percent_of_the_mean_size": 24.5, "mean_absolute_difference_in_changes_between_members_as_percent_of_their_mean_size": 38.7}, "RPBE against rev-vdW-DF2": {"on_each_member's_sign": {"agree": 2, "disagree": 0, "too_close_to_tell": 2}, "on_each_pair's_order": {"agree": 4, "disagree": 0, "too_close_to_tell": 2}, "mean_difference": -0.085, "mean_absolute_difference_as_percent_of_the_mean_size": 51.0, "mean_absolute_difference_in_changes_between_members_as_percent_of_their_mean_size": 60.0}}}]}